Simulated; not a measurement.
{"formula": "Zr", "space_group": "P6_3/mmc", "property": "the elastic constants, and the bulk, shear and Young's moduli", "method": {"name": "small strains, starting from the crystal as relaxed in r²SCAN+D3", "program": "our DFT code", "run_in": "r²SCAN+D3", "as_run": ["Our DFT code strained the relaxed crystal, in r²SCAN+D3."], "in_general": "The cell is strained slightly along each independent direction, its atoms are relaxed, and the elastic constants are read from the stresses, in the ground state's own method and magnetic order. The moduli are Hill's means for a dense polycrystal at 0 K. They say how a perfect crystal gives at first, and nothing of when it yields or breaks. Our DFT code, VASP or ABINIT gives the forces and stresses, and our own scripts fit the constants to them. Outside our DFT code they also relax the atoms, and they correct VASP's stress for its cutoff."}, "notes": ["Our DFT code strained the relaxed crystal, in r²SCAN+D3."], "structure": {"cell": {"a": 3.225, "c": 5.125}, "sites": [["Zr", "2c", "1/3", "2/3", 0.25]], "relaxed_in": "r²SCAN+D3", "starting_structure": "a measured one from the Crystallography Open Database"}, "values": {"bulk_modulus_in_GPa": 97, "shear_modulus_in_GPa": 41, "Young's_modulus_in_GPa": 108}, "notes_on_the_results": {"notes": ["Elastic constants in GPa (atoms relaxed under strains of about 2%, x along a and y in the plane of a and b): C₁₁ = 157, C₁₂ = 64.5, C₁₃ = 65.1, C₃₃ = 174, C₄₄ = 33.0.", "A polycrystal, by Hill's mean: bulk modulus 97.4 GPa, shear modulus 41.3 GPa, Young's modulus 108 GPa, Poisson's ratio 0.31."]}, "run_times": {"this_calculation": ["Our DFT code, r²SCAN+D3 relaxation in a fixed cell for the elastic constants, 4 runs (2 atoms, 10,000 k-points): from 3 s (1 step) to 65 s (3 steps) on 16 vCPUs, summing to 2.1 min."]}}